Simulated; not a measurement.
{"property": "capture of carriers at a defect's level", "host": "4H-SiC", "formula": "SiC", "space_group": "P6_3mc", "defect": "N on a site of C next to an interstitial O", "symbol": "N_C–O_i", "level": "(+1/0)", "lies_on": "the quasi-cubic site of C", "method": "Every value is calculated by DFT, and not measured, in our plane-wave PAW DFT code. Each is under its method's name: the screened hybrid HSE06; DD-r²SCAN, which is r²SCAN with a share of 1/ε∞ = 0.151 of unscreened exact exchange; the middle-range hybrid HISS; or plain r²SCAN, whose gap is too narrow. The cell has 160 sites, on r²SCAN's lattice, with a shifted 2×2×2 k-mesh and smooth cutoffs centred on 510 eV (HSE06 and HISS) and 540 eV (DD-r²SCAN and r²SCAN). Each charge's start came from a search of many sites, shapes and spins in r²SCAN and HSE06, on an earlier build. HSE06 relaxed those starts. To find two states that a downhill path joins, one charge's structure is then given the other charge and relaxed. Each method relaxed both states at those spins, and followed each along the line through the minima, with closed shells kept unpolarised. Lower electronic states were searched for at both minima's structures, and not at the other points. The points take a looser SCF tolerance than the default, which moved a test's energy by under 0.2 meV. Where the carrier leaves its orbital on the defect, the difference of the two curves is extended as a straight line. Levels have Kumagai and Oba's correction (Phys. Rev. B 89, 195205), and count from that method's own band edges. The ions beyond the cell are added, as a second vibration that a point charge displaces, to the relaxation energies, Huang–Rhys factors, light, barriers and cross-sections. Cross-sections follow Alkauskas, Yan and Van de Walle (Phys. Rev. B 90, 075202), on each method's anharmonic curves. All take HSE06's electron–phonon coupling with the bands within 26 meV of the edge, uncorrected for the cell's charge, and a point charge's Sommerfeld factor at HSE06's harmonic mean mass. That analysis is by our own code. There is no spin–orbit coupling, dispersion term, vibrational entropy or narrowing of the gap by vibrations.", "lab_check": {"result": "This kind missed most of the marks that were set before it was compared with measurements. Only its levels passed. The figures are HSE06's, mostly for Si, Ge and GaN, and no gate oxide or silicon nitride was checked.", "levels": "Passed in HSE06 and DD-r²SCAN, and missed in the other two. 55 of 57 were found, and missed by 0.13 eV on average (10% of the gap), and by up to 0.67. DD-r²SCAN's missed by 0.13, HISS's by 0.18 and r²SCAN's by 0.28. Differences within a host missed by 0.14 eV, which is 90% of their mean size, though those over 0.2 eV had the right sign in 93% of pairs. The only three in oxides (Ga₂O₃ and ZnO) were all about 0.4 eV too shallow (34 to 71% of their depth). HSE06's gaps of GaN and AlN are 8% too narrow, and the other hybrids' 5 to 16% too wide. Oxides' gaps may be further off.", "relaxation_energies": "Missed. 20 were too large by 0.17 eV on average (53% of the measured mean), as an offset and not a factor, and the other hybrids' were larger still. In GaN about 0.07 eV of that comes from how the measured ones are defined. Changes within a host were good to 28%, and those over 0.1 eV had the right sign in 96% of pairs. Ten phonon energies were 37% too low, largely as they leave out the ions beyond the cell.", "light": "Missed. All 16 energies were too low, by 0.45 eV on average (17%; DD-r²SCAN's missed by 12% and HISS's by 11%) and by up to 1.3 in ZnO, though changes over 0.2 eV within a host all had the right sign. Ten widths in GaN were within 11% on average, but their order was unreliable.", "cross_sections": "Missed badly. 30 of 44 got a value. The 16 that release under three times their relaxation energy were off by a median factor of 10, and by up to 10⁵. The other 14 were off by a median factor of about 6,000, and by up to 10¹⁰ or more, nearly all too low, as were all 7 at attractive centres.", "barriers": "Missed. The cross-sections' own had a value for only 11, which missed by 0.02 eV on average, or as much as their size. Of the 16 classical barriers on the curves, 8 were under 0.1 eV, and the rest were 0.12 to 2.3 eV. So a high barrier or a small cross-section here doesn't show that the real capture is slow."}, "known_error": "A random sample, of 69 levels of 25 defects, was repeated in HSE06 in a cell about twice as large, at one k-point. In gaps over 2 eV the levels moved by 0.3% of the gap on average, the relaxation energies by 1.5% of their mean and the barriers by 5% of theirs. In narrower gaps those were 1.3%, 7% and 27%, the last mostly in a few cases. Cross-sections typically moved under twofold, but at worst by over 10⁵ (in Ge). By the later, fuller set of those repeats, about one in nine distances between the minima, and one in seven Huang–Rhys factors, moved by 10% or more. Searching 26 crossings in all coordinates changed their barriers by about 20% of their mean, and lowered 5 by over 0.1 eV. In a small cell, VASP's HSE06 repeated 172 sums of the two relaxation energies to 0.3% of their mean in the wider gaps, and to 0.5% in the narrower. In one more it ended in another electronic state, and was 55% higher. A barrier that rests on an extended curve is rough. Searching 61 defects again, with three times the random moves, found a lower state at 7 of their 183 stable charges (4%).", "definitions": "Q is the mass-weighted distance along the straight line from the higher charge's minimum (x = 0) to the lower's (x = 1). A charge's relaxation energy is its energy at the other's structure above its own minimum. Its phonon energy is from the cell's curvature along Q about that minimum, and its Huang–Rhys factor counts the phonons in its relaxation. A barrier on the curves is the least classical energy at which the two states meet, with the carrier at its band's edge. Tunnelling or a crossing off the line can make a real activation energy far lower, and a repulsive centre's field adds to it. Marcus's is (released − λ)²/4λ, for the mean relaxation energy λ, where the two are within twofold. A capture is inverted if it releases more than the final charge's relaxation energy. Light's energies are vertical ones, between the level and that band's edge. They're given where they lie in the gap and both charges keep the carrier on the defect, and don't show that it glows. A width is at half height, for a Gaussian. It takes one vibration along the line for all those in the cell, and so is narrower than they would give wherever soft and stiff ones both take part. A cross-section is for direct capture by many phonons alone, into one final structure, and is the coefficient over √(3kT/m), with the density-of-states mass. It leaves out capture through excited or hydrogen-like states, other vibrations, Auger capture and light, so a real one can be far larger. The carrier is taken to be in its band, though many oxides trap holes by themselves. A host's atom between the sites, with an empty site beside it, has sometimes just swung aside by about 1 Å, with its bonds whole. A small v is a vacancy.", "notes_with_values_in_HSE06_unless_they_name_another_method": ["Some of these results are doubtful; see the notes after them."], "band_gap_eV": {"HSE06": 3.14, "DD-r²SCAN": 3.5, "HISS": 3.68, "r²SCAN": 2.61}, "level_above_valence_band_eV": {"HSE06": 2.64, "DD-r²SCAN": 2.73, "HISS": 3.06, "r²SCAN": 2.14}, "distance_between_the_minima_u½Å": {"HSE06": 1.07, "DD-r²SCAN": 1.15, "HISS": 1.16, "r²SCAN": 1.09}, "longest_move_of_an_atom_Å": {"HSE06": 0.11, "DD-r²SCAN": 0.12, "HISS": 0.12, "r²SCAN": 0.11}, "part_of_each_relaxation_energy_from_ions_beyond_the_cell_eV": 0.09, "states": [{"charge": 1, "net_spin_μB": 0, "structure_in_HSE06": "One O lies between the sites, with 1 C at 1.40 Å and 2 Si at 1.58 to 2.06 Å. One N lies on a 4-fold site of C, with 4 Si at 1.82 to 1.93 Å and 1 O at 2.28 Å. Those two atoms are 2.28 Å apart. Of the host's other atoms, these have drawn apart: Si–C from 1.90 to 2.76 Å.", "relaxation_energy_eV": {"HSE06": 0.61, "DD-r²SCAN": 0.71, "HISS": 0.74, "r²SCAN": 0.62}, "phonon_energy_meV": {"HSE06": 63, "DD-r²SCAN": 64, "HISS": 65, "r²SCAN": 62}, "Huang_Rhys_factor": {"HSE06": 9.2, "DD-r²SCAN": 10.0, "HISS": 11.0, "r²SCAN": 9.3}}, {"charge": 0, "net_spin_μB": 1, "structure_in_HSE06": "One O lies between the sites, with 1 C at 1.40 Å and 2 Si at 1.62 to 2.08 Å. One N lies on a 4-fold site of C, with 4 Si at 1.81 to 1.95 Å and 1 O at 2.26 Å. Those two atoms are 2.26 Å apart. Of the host's other atoms, these have drawn apart: Si–C from 1.90 to 2.80 Å.", "relaxation_is_a_rough_one_from_an_extended_curve_in": "HSE06, HISS and r²SCAN", "relaxation_energy_eV": {"HSE06": 0.43, "DD-r²SCAN": 0.5, "HISS": 0.53, "r²SCAN": 0.44}, "phonon_energy_meV": {"HSE06": 53, "DD-r²SCAN": 56, "HISS": 57, "r²SCAN": 53}, "Huang_Rhys_factor": {"HSE06": 7.1, "DD-r²SCAN": 8.1, "HISS": 8.5, "r²SCAN": 7.3}}], "electron_capture": {"reaction": "N_C–O_i(+1) + e⁻ → N_C–O_i(0)", "centre": "attractive", "energy_released_eV": {"HSE06": 0.5, "DD-r²SCAN": 0.77, "HISS": 0.62, "r²SCAN": 0.47}, "barrier_rests_on_an_extended_curve_in": "HSE06, DD-r²SCAN, HISS and r²SCAN", "barrier_on_the_curves_eV": {"HSE06": 0.0, "DD-r²SCAN": 0.06, "HISS": 0.0, "r²SCAN": 0.0}, "Marcus's_barrier_eV": {"HSE06": 0.0, "DD-r²SCAN": 0.01, "HISS": 0.0, "r²SCAN": 0.0}, "emitted_light_eV": {"DD-r²SCAN": 0.26}, "absorbed_light_that_frees_the_carrier_eV": {"HSE06": 1.11, "DD-r²SCAN": 1.48, "HISS": 1.36, "r²SCAN": 1.09}, "doubts_on_the_cross_section": "A value over 1.2e-13 cm² passes what s-wave scattering allows at 300 K, so it only shows that the capture is very fast.", "direct_multiphonon_cross_section_at_300_K_cm²": {"HSE06": 3.1e-13, "DD-r²SCAN": 1.5e-13, "HISS": 3.2e-13, "r²SCAN": 3.2e-13}, "its_range_among_the_hybrids_in_decades": 0.3, "in_HSE06": {"coupling_eV_per_u½Å": 0.12, "coupling_taken_at": "N_C–O_i(0)", "Sommerfeld_factor_at_300_K": 9.5, "coefficient_at_300_K_cm³_per_s": 6.1e-06, "cross_section_cm²": {"150 K": 6.3e-13, "450 K": 2e-13}, "its_activation_energy_near_300_K_eV": -0.03}}, "hole_capture": {"reaction": "N_C–O_i(0) + h⁺ → N_C–O_i(+1)", "centre": "neutral", "energy_released_eV": {"HSE06": 2.64, "DD-r²SCAN": 2.73, "HISS": 3.06, "r²SCAN": 2.14}, "Marcus's_barrier_eV": {"HSE06": 2.17, "DD-r²SCAN": 1.87, "HISS": 2.29, "r²SCAN": 1.22}, "emitted_light_eV": {"HSE06": 2.03, "DD-r²SCAN": 2.03, "HISS": 2.32, "r²SCAN": 1.52}, "its_width_at_0_K_eV": {"HSE06": 0.51, "DD-r²SCAN": 0.54, "HISS": 0.56, "r²SCAN": 0.51}, "absorbed_light_that_frees_the_carrier_eV": {"DD-r²SCAN": 3.24}, "doubts_on_the_cross_section": "In HSE06 the capture releases over three times its relaxation energy, where one vibration gives far too little, and other routes usually take over.", "direct_multiphonon_cross_section_at_300_K_cm²": {"HSE06": "under 1e-24", "DD-r²SCAN": "under 1e-24", "HISS": "under 1e-24", "r²SCAN": 1.9e-22}, "in_HSE06": {"coupling_eV_per_u½Å": 0.012, "coupling_taken_at": "N_C–O_i(0)", "Sommerfeld_factor_at_300_K": 1.0}}, "agreement_between_methods": {"the_level_lies": {"in the gap's upper half": "HSE06, DD-r²SCAN, HISS and r²SCAN"}, "the_lower_barrier_on_the_curves_is": {"the electron's": "HSE06, DD-r²SCAN, HISS and r²SCAN"}, "the_electron's_capture_is": {"inverted": "HSE06, DD-r²SCAN, HISS and r²SCAN"}, "the_hole's_capture_is": {"inverted": "HSE06, DD-r²SCAN, HISS and r²SCAN"}, "range_of_λ_among_the_hybrids_as_percent_of_its_mean": 20}, "atoms_in_HSE06": {"orbital_that_takes_the_carrier": "By Löwdin's projections at x = 0.5 and one k-point, which can make like atoms differ, it has 26% on Si1 (mostly p) and 6% on N1 (mostly s), and 12% on the half of the atoms that is furthest from the defect.", "bonds_and_near_distances_that_change_most_Å_from_+1_to_0": ["Si1–N1 1.869 → 1.949", "Si4–N1 1.929 → 1.865", "Si3–N1 1.928 → 1.864", "Si1–O1 1.577 → 1.619", "Si6–C2 1.906 → 1.869", "Si7–C3 1.906 → 1.870"], "columns": "atom | place at x = 0, in Å from the defect's middle | move to x = 1, in Å | moments at x = 0 and 1, in μB | Bader charges likewise", "nearest_atoms": ["N1 | 0.55 -0.32 -0.94 | 0.09 -0.05 0.04 | 0.00 0.06 | -2.36 -2.40", "O1 | -0.55 0.32 0.94 | 0.00 0.00 -0.06 | 0.00 0.01 | -1.51 -1.49", "Si1 | -1.02 0.59 -0.54 | 0.00 0.00 -0.11 | 0.00 0.23 | 3.02 2.62", "Si2 | 0.54 -0.31 -2.76 | -0.04 0.02 0.05 | 0.00 0.07 | 2.93 2.90", "Si3 | 0.50 -2.06 -0.10 | 0.02 0.01 0.00 | 0.00 0.02 | 2.87 2.89", "Si4 | 2.03 0.59 -0.10 | 0.01 -0.02 0.00 | 0.00 0.02 | 2.87 2.88", "Si5 | 0.53 -0.31 2.58 | -0.01 0.01 -0.03 | 0.00 0.00 | 2.91 2.90", "C2 | -1.04 2.40 -0.82 | -0.01 0.04 0.03 | 0.00 0.04 | -2.88 -2.92", "C3 | -2.59 -0.30 -0.82 | -0.04 -0.01 0.03 | 0.00 0.04 | -2.88 -2.92", "Si6 | -2.58 3.26 -0.11 | 0.00 0.01 0.01 | 0.00 0.02 | 2.85 2.86", "Si7 | -4.11 0.60 -0.11 | -0.01 -0.01 0.01 | 0.00 0.02 | 2.85 2.85"]}, "curves_in_HSE06": {"columns": "x | Q in u½Å | the cell's energy in eV above its own minimum, of N_C–O_i(+1) | of N_C–O_i(0). Brackets mark a point that the curve leaves out, as one charge's electrons are changing their state there or before it, and a dash one that wasn't obtained.", "points": ["-2.17 | -2.33 | 2.598 | –", "-1.60 | -1.71 | 1.400 | –", "-1.05 | -1.13 | 0.602 | (1.126)", "-0.51 | -0.55 | 0.142 | (0.628)", "0.00 | 0.00 | 0.000 | (0.316)", "0.25 | 0.27 | 0.034 | 0.189", "0.50 | 0.54 | 0.133 | 0.089", "0.75 | 0.81 | 0.298 | 0.023", "1.00 | 1.07 | 0.526 | 0.000", "1.62 | 1.74 | 1.352 | 0.164", "2.17 | 2.33 | 2.382 | 0.616", "2.74 | 2.94 | 3.706 | 1.405", "3.34 | 3.59 | 5.365 | 2.600"]}, "host_crystal": {"primitive_cell_Å": ["3.0779 0.0000 0.0000", "-1.5390 2.6655 0.0000", "0.0000 0.0000 10.0772"], "supercell_matrix": [[0, 4, 0], [2, -1, -1], [-5, -2, 0]], "nearest_image_Å": 12.3, "means_over_directions_in_r²SCAN": {"optical_permittivity": 6.64, "static_permittivity": 10.0, "mean_longitudinal_optical_phonon_meV": 121}, "masses_of_one_band_and_valley_in_HSE06": {"electron": {"density_of_states": 0.35, "harmonic_mean": 0.34}, "hole": {"density_of_states": 1.6, "harmonic_mean": 0.68}}}, "notes_on_the_results": {"notes_with_values_in_HSE06_unless_they_name_another_method": ["This N_C–O_i(+1) lies 0.07 eV above the lowest that was found at that charge, which lies on the hexagonal site of C. The level between the two charges' lowest states, which needs a change of site, is at 2.72 eV from the valence band's edge.", "N_C–O_i(0) is never the lowest charge (a negative U), by at least 0.82 eV: +1 and -1 are equal at 1.90 eV from the valence band's edge, though their lowest states and its own aren't all on one kind of site."]}, "run_times": ["HSE06 relaxation and search for lower electronic states in our DFT code, 4 runs (161 atoms): 25 to 36 s each on one H100.", "HSE06 in our DFT code: both charges' relaxations, the points of both curves, and the searches for lower electronic states (161 atoms): 193 s on one H100.", "HSE06 relaxation of the perfect supercell, and band edges in the primitive cell, in our DFT code (160 atoms): 17 s on one H200.", "HSE06 electron–phonon couplings with the band edges in our DFT code (161 atoms): 140 s on one H100.", "DD-r²SCAN in our DFT code: both charges' relaxations, the points of both curves, and the searches for lower electronic states (161 atoms): 265 s on one H100.", "DD-r²SCAN relaxation of the perfect supercell, and band edges in the primitive cell, in our DFT code (160 atoms): 22 s on one H200.", "HISS in our DFT code: both charges' relaxations, the points of both curves, and the searches for lower electronic states (161 atoms): 251 s on one H100.", "HISS relaxation of the perfect supercell, and band edges in the primitive cell, in our DFT code (160 atoms): 24 s on one H200.", "r²SCAN in our DFT code: both charges' relaxations, the points of both curves, and the searches for lower electronic states (161 atoms): 1,228 s on 32 vCPUs (Intel Xeon 6975P-C).", "r²SCAN relaxation of the perfect supercell, and band edges in the primitive cell, in our DFT code (160 atoms): 27 s on 32 vCPUs (AMD EPYC)."]}